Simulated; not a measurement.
{"material": "NiBi₂ with Pb on 6 of 16 Bi sites", "family": "alloyed compounds of solder joints and wire bonds", "design": {"compound": "NiBi2", "pad_additive": "none", "pad_percent": 10, "solder_additive": "Pb", "solder_percent": 40}, "formula": "Ni4Bi5Pb3", "started_from": "a measured structure of the plain compound (Clarke et al., Chemistry of Materials, 2019; Crystallography Open Database 4003075)", "space_group_of_that_start": "C2/m", "method": "r²SCAN, at 0 K, with the cell and atoms relaxed and without spin–orbit coupling", "check_against_measurements": {"summary": "For plain compounds the change of volume passed its check against diffraction, where differences between two missed by 1.6 percentage points (root mean square, 106 crystals), or 2.1 for those of Fe and Co (19). So did an additive's effect on it in alloys without Fe or Co, missing by 0.8 in 10 series. The heat was compared with calorimetry on 52 crystals, and on 11 additions, whose effects it missed by 3.7 kJ for each mole of atoms, against a bar of 2.5, and the energy above rivals is unchecked.", "properties": {"change of volume": {"bar": "missed, with an error in an additive's effect of 1.01 percentage points in alloys with Fe or Co, the only ones that missed, against a bar of 1 and 1.7 for predicting no change", "least_change_taken_as_resolved": "2.2 percentage points"}, "heat of reaction": {"bar": "missed, with an error in a change of 11 kJ for each mole of atoms, against a bar of 8 and 27 for predicting no change", "least_change_taken_as_resolved": "11.1 kJ/mol of atoms"}}}, "warnings": "The compound is in the lowest of the ordered structures that were tried, which isn't always the one that is known, and it may form only when hot or under pressure. Most measured compounds of Cu, Ni, Fe and Co give out more heat than is calculated, so a positive heat needn't mean that one doesn't form. The rivals are the elements and a list of binary compounds, calculated in the same way, with no solid solutions or ternary compounds. Phonons aren't tested.", "volume_change_on_forming_from_the_solid_elements_percent": -10.11, "heat_of_formation_kJ_per_mole_of_atoms": 2.7, "energy_above_its_rivals_kJ_per_mole_of_atoms": 2.7, "rivals_lowest_mixture_by_shares_of_the_atoms": {"Ni": 0.333, "Bi": 0.417, "Pb": 0.25}, "largest_move_of_an_atom_on_relaxing_angstrom": 0.19, "largest_strain_of_the_cells_shape_percent": 1.4, "passes_the_test_of_stability": true, "test_of_stability": "On relaxing, no atom moves by over 0.6 Å and the cell's shape strains by at most 12%. The crystal also lies at most 5 kJ for each mole of atoms above its rivals, or, if the compound without additives already lies above its own rivals, at most 5 kJ more than that.", "volume_cubic_angstrom_per_atom": 23.958, "density_g_per_cm3": 10.981, "structure_before_relaxing": {"cell_angstrom": [[7.9899, 0.0, 0.0], [2.8373, 8.4845, 0.0], [1.8933, 3.6716, 8.6302]], "symbols": ["Ni", "Ni", "Bi", "Bi", "Bi", "Bi", "Ni", "Ni", "Pb", "Pb", "Bi", "Bi", "Ni", "Ni", "Pb", "Bi", "Bi", "Pb", "Ni", "Ni", "Bi", "Pb", "Pb", "Bi"], "fractional_positions": [[0.22255, 0.3656, 0.87425], [0.77745, 0.6344, 0.12575], [0.40448, 0.32965, 0.58448], [0.59552, 0.67035, 0.41552], [0.53695, 0.4586, 0.83885], [0.46305, 0.5414, 0.16115], [0.72255, 0.3656, 0.37425], [0.27745, 0.6344, 0.62575], [0.90447, 0.32965, 0.08448], [0.09552, 0.67035, 0.91552], [0.03695, 0.4586, 0.33885], [0.96305, 0.5414, 0.66115], [0.97255, 0.8656, 0.62425], [0.52745, 0.1344, 0.87575], [0.15448, 0.82965, 0.33448], [0.34553, 0.17035, 0.16552], [0.28695, 0.9586, 0.58885], [0.21305, 0.0414, 0.91115], [0.47255, 0.8656, 0.12425], [0.02745, 0.1344, 0.37575], [0.65447, 0.82965, 0.83448], [0.84552, 0.17035, 0.66552], [0.78695, 0.9586, 0.08885], [0.71305, 0.0414, 0.41115]]}, "structure_after_relaxing": {"cell_angstrom": [[7.9797, 0.0297, 0.0799], [2.8647, 8.4634, -0.0072], [1.9898, 3.6285, 8.5293]], "symbols": ["Ni", "Ni", "Bi", "Bi", "Bi", "Bi", "Ni", "Ni", "Pb", "Pb", "Bi", "Bi", "Ni", "Ni", "Pb", "Bi", "Bi", "Pb", "Ni", "Ni", "Bi", "Pb", "Pb", "Bi"], "fractional_positions": [[0.22651, 0.36497, 0.87295], [0.77349, 0.63503, 0.12705], [0.40821, 0.3272, 0.58696], [0.59179, 0.6728, 0.41304], [0.52781, 0.45358, 0.83679], [0.47219, 0.54642, 0.16321], [0.71766, 0.36911, 0.37365], [0.28234, 0.63089, 0.62635], [0.90317, 0.32671, 0.0801], [0.09683, 0.67329, 0.9199], [0.02234, 0.4573, 0.33045], [0.97766, 0.5427, 0.66955], [0.97397, 0.86085, 0.61811], [0.52713, 0.13514, 0.8753], [0.14968, 0.82773, 0.32964], [0.3401, 0.16762, 0.16408], [0.27354, 0.94976, 0.58152], [0.21804, 0.04128, 0.91494], [0.47287, 0.86486, 0.1247], [0.02603, 0.13915, 0.38189], [0.6599, 0.83238, 0.83592], [0.85032, 0.17227, 0.67036], [0.78196, 0.95872, 0.08506], [0.72646, 0.05024, 0.41848]]}, "additives_sites": "One ordered arrangement, the lowest that the learned potential PET-MAD found on relaxing candidates. It also gave the starting volume.", "unused_percentage": "Where the design's additive is \"none\", nothing is added, and the percentage beside it has no effect.", "run_times": ["search of arrangements with the learned potential PET-MAD (24 atoms): 103 s on 16 vCPUs (AMD EPYC).", "r²SCAN relaxation of the cell (24 atoms): 1,113 s on 16 vCPUs (Intel Xeon).", "r²SCAN relaxation of the cell (24 atoms): 425 s on 60 vCPUs (Intel Xeon).", "r²SCAN bands in the DFT code (24 atoms): 66 s on 60 vCPUs (Intel Xeon)."]}